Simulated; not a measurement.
{"material": "amorphous Sb₁₁Ge₁₀Se₇₉", "nominal_atomic_percent": {"Ge": 10.0, "Sb": 11.0, "Se": 79.0}, "how_its_cells_were_made": "A learned potential (a NEP) cooled 6 melts of about 100 atoms (starting temperature 1200 K) at 0.7 K/ps, under 0.3 GPa, and another, PET-MAD, annealed them. VASP, in r²SCAN+rVV10 without spin, then relaxed each glass's atoms and volume at 0 K. The melts were cooled under a load, which was chosen to bring six trial glasses near their measured densities. So fast a quench leaves more disorder than a real glass has, and the composition may really crystallise or unmix.", "cell": "Number 3 of 6. One cell's values scatter about the glass's.", "atoms_in_the_cell": {"Ge": 10, "Sb": 10, "Se": 77}, "structure": {"method": "A learned potential's quench, last relaxed in r²SCAN+rVV10 by our DFT code.", "cubic_cell_side_angstrom": 14.486, "positions_angstrom": {"Ge": [[10.05, 10.84, 8.16], [11.63, 11.56, 11.1], [12.93, 12.37, 14.26], [5.57, 8.58, 13.32], [3.28, 3.93, 1.12], [13.67, 9.17, 12.86], [9.66, 2.87, 12.24], [5.12, 12.23, 13.45], [1.45, 9.86, 5.15], [8.31, 3.82, 4.18]], "Sb": [[2.29, 7.76, 11.7], [3.88, 0.88, 13.63], [0.7, 6.43, 0.79], [6.38, 3.56, 7.62], [7.73, 0.76, 9.73], [6.49, 13.42, 2.09], [3.24, 4.77, 4.62], [5.91, 7.63, 5.05], [14.27, 3.51, 3.42], [10.11, 3.15, 1.42]], "Se": [[4.13, 2.2, 7.94], [0.47, 3.14, 8.17], [8.26, 4.58, 11.29], [10.58, 12.7, 0.02], [1.72, 11.61, 8.33], [13.61, 9.16, 5.21], [8.28, 7.94, 7.94], [10.13, 1.12, 10.73], [4.57, 9.39, 3.51], [10.71, 6.19, 9.48], [12.3, 11.26, 8.85], [3.33, 1.89, 11.32], [6.76, 10.61, 12.96], [1.93, 4.66, 13.82], [11.63, 4.63, 5.52], [4.3, 12.29, 1.18], [9.87, 7.61, 2.19], [9.39, 12.35, 11.08], [0.75, 5.54, 4.7], [8.73, 10.6, 4.02], [5.99, 11.78, 5.62], [12.7, 2.6, 8.62], [3.4, 13.27, 8.49], [3.3, 8.8, 13.94], [2.6, 9.74, 7.21], [11.87, 2.46, 6.39], [3.98, 5.84, 2.33], [5.53, 13.81, 4.48], [5.68, 7.26, 11.32], [2.03, 2.43, 2.53], [8.93, 7.73, 0.03], [5.19, 2.79, 0.38], [0.69, 9.74, 11.14], [1.0, 12.01, 4.17], [6.95, 12.69, 7.54], [14.06, 13.77, 1.36], [9.27, 12.91, 7.19], [13.25, 11.08, 3.86], [3.27, 1.9, 5.74], [4.79, 12.31, 10.1], [12.6, 7.65, 9.5], [6.39, 2.75, 10.65], [6.33, 9.07, 7.19], [14.08, 10.37, 0.4], [3.92, 6.65, 6.29], [8.76, 1.8, 14.17], [8.28, 1.86, 7.44], [2.29, 14.22, 5.66], [7.17, 10.92, 2.29], [14.05, 6.76, 7.93], [11.65, 4.03, 12.88], [14.12, 2.45, 11.44], [1.24, 0.76, 11.24], [12.24, 0.52, 2.19], [6.13, 3.41, 4.9], [11.41, 9.5, 12.24], [13.23, 4.93, 1.56], [0.87, 5.22, 9.16], [11.89, 12.62, 5.29], [13.32, 12.96, 11.99], [13.68, 6.84, 13.19], [9.39, 5.21, 5.81], [10.07, 8.91, 6.76], [8.2, 4.82, 2.06], [3.29, 12.14, 11.95], [13.31, 13.58, 6.85], [2.4, 8.5, 3.51], [9.42, 1.79, 3.58], [6.63, 7.29, 0.51], [0.1, 0.73, 5.75], [10.54, 9.82, 2.71], [4.16, 8.6, 10.12], [8.71, 10.3, 10.04], [10.69, 13.22, 2.29], [10.1, 6.29, 11.77], [12.89, 2.0, 13.45], [6.22, 14.29, 13.09]]}}, "density": {"method": "The volume that VASP's r²SCAN+rVV10 gave after the learned potential's quench.", "known_error": "It was about 4% under the measured density in 32 chalcogenide glasses and films.", "g_per_cm3": 4.38}, "thermal_conductivity": {"method": "Calculated by the harmonic theory of Allen and Feldman, in r²SCAN+rVV10 without spin, by our plane-wave PAW DFT code. That relaxed the cell's atoms again at its volume, to 0.003 eV/Å, and found its force constants by perturbation theory, at 300 eV and Γ. They were interpolated to 4×4×4 wavevectors, with the long-ranged forces of the Born charges. A mode's diffusivity sums its couplings to the others by the heat flux, and we gave that sum's delta function a Gaussian's standard deviation of 0.36 meV, which is four spacings of the lower half of the modes. The modes have Bose–Einstein statistics, and the structure is frozen at every temperature. Anharmonicity, the long free paths of sound waves, any electrons' heat and a film's interfaces are left out.", "known_error": "It usually reads low, and it failed its check on changes. For about 35 chalcogenide glasses and films at room temperature, it gave a median of about 0.75 of the measured value, and 0.6 to 1.15 for eight in ten. Most bulk selenides read about 0.7, as did Ge₂Sb₂Te₅, the best-measured film, while one laboratory's films and two Te-rich glasses mostly read high. It followed the changes among bulk Ge–Ga–Se glasses, but among like tellurides it did worse than assuming none. Other temperatures are unchecked, and many such glasses soften or crystallise below 600 K.", "cautions": ["Some of these results are doubtful; see the notes after them."], "at_300_k_w_per_m_k": 0.13, "along_x_y_and_z_at_300_k_w_per_m_k": [0.127, 0.123, 0.141], "by_temperature_w_per_m_k": {"100 K": 0.12, "150 K": 0.126, "200 K": 0.128, "250 K": 0.13, "300 K": 0.13, "400 K": 0.131, "500 K": 0.131, "600 K": 0.131}, "notes_on_the_results": {"cautions": ["In this cell, some interpolated modes away from Γ are imaginary, and are left out."]}}, "dielectric_response": {"method": "Perturbation theory in r²SCAN+rVV10 by our DFT code, on one shifted k-point, with the ions' part from the harmonic modes at Γ. One soft mode can dominate that part in a cell.", "known_error": "These weren't checked against measurements, and defect levels in a quenched cell's gap can inflate them. In 99 chalcogenide cells the electronic constant was a median 6% above that of a method in VASP, and the static one 9%.", "electronic_dielectric_constant": 7.77, "static_dielectric_constant": 15.0, "mean_born_charges_e": {"Ge": 2.53, "Sb": 2.33, "Se": -0.63}}, "run_times": ["r²SCAN+rVV10 relaxation, perturbation theory with a field and Allen–Feldman sums in our DFT code (97 atoms): 1,090 s on 16 vCPUs (AMD EPYC)."]}